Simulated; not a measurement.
{"material": "monolayer ZrSe₃ on Cu(100)", "family": "contacts to monolayer semiconductors", "design": {"channel": "ZrSe3", "contact": "Cu", "face": "(100)"}, "system": "monolayer ZrSe₃ on Cu(100)", "channel": "ZrSe₃", "contact": "Cu", "contact_structure": "fcc", "contact_face": "(100)", "method": "One unstrained sheet on a slab of the contact, relaxed in r²SCAN+rVV10 by our DFT code, with 0.1 eV of Gaussian smearing, from a structure that the learned potential PET-MAD had chosen and relaxed. The free sheet's HSE06 band edges, with spin–orbit shifts from r²SCAN in VASP, are placed by the electrostatic potential at the sheet's innermost atoms. The values are the cells' weighted mean.", "check_against_measurements": {"summary": "Against published spectra of 18 monolayers on clean conductors (such as those of Bruix et al.), hole barriers were 0.20 eV off (root mean square, and 0.64 at worst), and the change from one channel to another 0.13 eV off, while three monolayer transistors' electron barriers (Xing et al. and Liu et al.) were 0.16 to 0.63 eV under the calculated ones. The change from one contact to another is much less sure: in those spectra it was 0.23 eV off, no better than predicting no change (0.20), and in devices, mostly of thicker flakes that were calculated as one sheet, it was 0.34 eV off against 0.42, a gain that rests on one laboratory's series, with only 5 of 14 large calculated changes measured at half their size or more. One more measured contact gave no result, as its relaxation didn't settle. A later comparison, with one spectrum each of MoSSe, WSSe, PtTe₂, phosphorene, arsenene and PbI₂ (such as that of Sakano et al.), was worse: their hole barriers were 0.38 eV off (0.73 for phosphorene), and a change of channel 0.41 eV, against 0.73 for predicting none. Beyond those, only the dichalcogenides of Mo and W, PtSe₂, InSe and GaSe were compared. The other properties, the metallic compounds and most of the other contacts weren't.", "properties": {"electron barrier": {"bar": "missed, with an error of 0.23 eV in a change of contact in spectra, against 0.20 for predicting no change, though it met the bar in devices and, over all the spectra, for a change of channel", "least_change_taken_as_resolved": "0.45 eV"}, "hole barrier": {"bar": "missed, with an error of 0.23 eV in a change of contact in spectra, against 0.20 for predicting no change, though it met the bar in devices and, over all the spectra, for a change of channel", "least_change_taken_as_resolved": "0.45 eV"}}, "failed": {"a barrier's change between two contacts, against spectra": "an error in a change of 0.23 eV, against a bar of 0.40 and 0.20 for predicting no change, though it beat that against devices"}}, "limits": "This is an ideal, clean and static contact to an undoped sheet, unlike a metal that is evaporated straight onto one. The free sheet's edges are moved rigidly, which leaves out the contact's screening of the gap and the mixing of their states. Barriers read from transistors can be far lower. Only pure Fe, Co and Ni have spin, and no charge density wave is looked for, though a contact's free top layer can relax into one. The sheet can shift one thin slab's work function by up to about 0.3 eV.", "caution": "Some of these results are doubtful; see the notes after them.", "definitions": "The electron barrier is the sheet's conduction edge less the Fermi level, and the hole barrier the Fermi level less its valence edge. The spacing is between the two facing planes of atoms. The work of separation parts the two without letting either relax.", "free_sheet": {"structure": "ZrSe₃ type", "lattice_A": [3.761, 5.448], "ionisation_energy_eV": 5.752, "electron_affinity_eV": 4.528}, "values": {"electron_barrier_eV": 0.177, "hole_barrier_eV": 1.047, "work_function_of_slab_underside_eV": 4.653, "vacuum_level_change_on_adding_sheet_eV": 0.226, "rigid_work_of_separation_J_per_m2": 1.608, "spacing_between_outer_planes_A": 2.272}, "cells": [{"contact_thickness": "5 planes", "contact_strains": [0.002, -0.0323], "area_A2": 61.47, "weight": 0.5, "values": {"electron_barrier_eV": 0.171, "hole_barrier_eV": 1.053, "work_function_of_slab_underside_eV": 4.636, "vacuum_level_change_on_adding_sheet_eV": 0.238, "rigid_work_of_separation_J_per_m2": 1.619, "spacing_between_outer_planes_A": 2.275}, "largest_force_eV_per_A": 0.013, "structure_from_learned_potential": {"cell_A": [[0.0, 5.448, 0.0], [-11.283, 0.0, 0.0], [0.0, 0.0, 29.705]], "symbols": ["Zr", "Zr", "Se", "Se", "Se", "Se", "Se", "Se", "Zr", "Zr", "Se", "Se", "Se", "Se", "Se", "Se", "Zr", "Zr", "Se", "Se", "Se", "Se", "Se", "Se", "Cu", "Cu", "Cu", "Cu", "Cu", "Cu", "Cu", "Cu", "Cu", "Cu", "Cu", "Cu", "Cu", "Cu", "Cu", "Cu", "Cu", "Cu", "Cu", "Cu", "Cu", "Cu", "Cu", "Cu", "Cu", "Cu", "Cu", "Cu", "Cu", "Cu", "Cu", "Cu", "Cu", "Cu", "Cu", "Cu", "Cu", "Cu", "Cu", "Cu", "Cu", "Cu", "Cu", "Cu", "Cu", "Cu", "Cu", "Cu", "Cu", "Cu"], "positions_A": [[-17.88, 2.736, 21.07], [-15.998, 5.478, 18.064], [-17.894, 4.134, 16.434], [-16.0, 3.907, 22.705], [-17.856, 6.852, 16.535], [-16.001, 6.995, 22.681], [-17.882, 5.462, 20.026], [-16.002, 8.196, 19.094], [-14.118, 2.734, 21.077], [-12.24, 5.438, 18.064], [-14.128, 4.072, 16.533], [-12.234, 3.913, 22.692], [-14.108, 6.836, 16.539], [-12.234, 7.001, 22.69], [-14.118, 5.459, 20.036], [-12.233, 8.172, 19.093], [-10.354, 2.734, 21.069], [-8.476, 5.462, 18.052], [-10.375, 4.064, 16.532], [-8.477, 3.91, 22.695], [-10.343, 6.782, 16.43], [-8.475, 6.997, 22.681], [-10.352, 5.459, 20.024], [-8.476, 8.186, 19.074], [-2.202, 4.38, 14.238], [-1.179, 2.136, 14.228], [0.062, 0.022, 14.325], [-4.459, 3.311, 14.23], [-3.438, 1.066, 14.238], [-7.937, 4.317, 14.266], [-6.724, 2.178, 14.231], [-5.703, -0.025, 14.325], [-10.199, 3.271, 14.234], [-8.986, 1.132, 14.27], [-1.692, 0.545, 12.451], [-0.564, 3.814, 12.451], [-10.719, 1.634, 12.451], [-3.949, 4.903, 12.451], [-2.821, 2.724, 12.451], [-7.334, 0.545, 12.451], [-6.206, 3.814, 12.451], [-5.077, 1.634, 12.451], [-9.591, 4.903, 12.451], [-8.462, 2.724, 12.451], [-1.128, 2.179, 10.616], [-11.283, 0.0, 10.616], [-10.155, 3.269, 10.616], [-3.385, 1.09, 10.616], [-2.257, 4.359, 10.616], [-6.77, 2.179, 10.616], [-5.642, 0.0, 10.616], [-4.513, 3.269, 10.616], [-9.027, 1.09, 10.616], [-7.898, 4.359, 10.616], [-0.564, 3.814, 8.776], [-10.719, 1.634, 8.776], [-9.591, 4.903, 8.776], [-2.821, 2.724, 8.776], [-1.692, 0.545, 8.776], [-6.206, 3.814, 8.776], [-5.077, 1.634, 8.776], [-3.949, 4.903, 8.776], [-8.462, 2.724, 8.776], [-7.334, 0.545, 8.776], [0.0, 0.0, 7.0], [-10.155, 3.269, 7.0], [-9.027, 1.09, 7.0], [-2.257, 4.359, 7.0], [-1.128, 2.179, 7.0], [-5.642, 0.0, 7.0], [-4.513, 3.269, 7.0], [-3.385, 1.09, 7.0], [-7.898, 4.359, 7.0], [-6.77, 2.179, 7.0]]}, "structure_after_dft": {"cell_A": [[0.0, 5.448, 0.0], [-11.283, 0.0, 0.0], [0.0, 0.0, 29.705]], "symbols": ["Zr", "Zr", "Se", "Se", "Se", "Se", "Se", "Se", "Zr", "Zr", "Se", "Se", "Se", "Se", "Se", "Se", "Zr", "Zr", "Se", "Se", "Se", "Se", "Se", "Se", "Cu", "Cu", "Cu", "Cu", "Cu", "Cu", "Cu", "Cu", "Cu", "Cu", "Cu", "Cu", "Cu", "Cu", "Cu", "Cu", "Cu", "Cu", "Cu", "Cu", "Cu", "Cu", "Cu", "Cu", "Cu", "Cu", "Cu", "Cu", "Cu", "Cu", "Cu", "Cu", "Cu", "Cu", "Cu", "Cu", "Cu", "Cu", "Cu", "Cu", "Cu", "Cu", "Cu", "Cu", "Cu", "Cu", "Cu", "Cu", "Cu", "Cu"], "positions_A": [[-17.882, 2.734, 21.047], [-15.996, 5.478, 18.059], [-17.888, 4.133, 16.473], [-16.001, 3.905, 22.682], [-17.873, 6.865, 16.552], [-16.002, 6.996, 22.663], [-17.883, 5.46, 20.041], [-16.003, 8.194, 19.082], [-14.119, 2.731, 21.051], [-12.242, 5.43, 18.059], [-14.123, 4.074, 16.56], [-12.236, 3.913, 22.665], [-14.116, 6.831, 16.562], [-12.237, 7.004, 22.679], [-14.119, 5.454, 20.05], [-12.235, 8.164, 19.081], [-10.356, 2.729, 21.047], [-8.477, 5.457, 18.049], [-10.363, 4.048, 16.55], [-8.479, 3.91, 22.672], [-10.351, 6.779, 16.47], [-8.476, 6.999, 22.669], [-10.355, 5.451, 20.041], [-8.478, 8.18, 19.069], [-2.244, 4.356, 14.24], [-1.144, 2.16, 14.217], [0.017, 0.012, 14.317], [-4.497, 3.288, 14.218], [-3.397, 1.093, 14.238], [-7.905, 4.333, 14.261], [-6.756, 2.158, 14.228], [-5.658, -0.013, 14.314], [-10.168, 3.291, 14.228], [-9.02, 1.116, 14.263], [-1.692, 0.545, 12.451], [-0.564, 3.814, 12.451], [-10.719, 1.634, 12.451], [-3.949, 4.903, 12.451], [-2.821, 2.724, 12.451], [-7.334, 0.545, 12.451], [-6.206, 3.814, 12.451], [-5.077, 1.634, 12.451], [-9.591, 4.903, 12.451], [-8.462, 2.724, 12.451], [-1.128, 2.179, 10.611], [-11.283, 0.0, 10.611], [-10.155, 3.269, 10.611], [-3.385, 1.09, 10.611], [-2.257, 4.359, 10.611], [-6.77, 2.179, 10.611], [-5.642, 0.0, 10.611], [-4.513, 3.269, 10.611], [-9.027, 1.09, 10.611], [-7.898, 4.359, 10.611], [-0.564, 3.814, 8.782], [-10.719, 1.634, 8.782], [-9.591, 4.903, 8.782], [-2.821, 2.724, 8.782], [-1.692, 0.545, 8.782], [-6.206, 3.814, 8.782], [-5.077, 1.634, 8.782], [-3.949, 4.903, 8.782], [-8.462, 2.724, 8.782], [-7.334, 0.545, 8.782], [0.0, 0.0, 7.009], [-10.155, 3.269, 7.009], [-9.027, 1.09, 7.009], [-2.257, 4.359, 7.009], [-1.128, 2.179, 7.009], [-5.642, 0.0, 7.009], [-4.513, 3.269, 7.009], [-3.385, 1.09, 7.009], [-7.898, 4.359, 7.009], [-6.77, 2.179, 7.009]]}}, {"contact_thickness": "6 planes", "contact_strains": [0.002, -0.0323], "area_A2": 61.47, "weight": 0.5, "values": {"electron_barrier_eV": 0.183, "hole_barrier_eV": 1.041, "work_function_of_slab_underside_eV": 4.671, "vacuum_level_change_on_adding_sheet_eV": 0.215, "rigid_work_of_separation_J_per_m2": 1.597, "spacing_between_outer_planes_A": 2.269}, "largest_force_eV_per_A": 0.027, "structure_from_learned_potential": {"cell_A": [[0.0, 5.448, 0.0], [-11.283, 0.0, 0.0], [0.0, 0.0, 31.539]], "symbols": ["Zr", "Zr", "Se", "Se", "Se", "Se", "Se", "Se", "Zr", "Zr", "Se", "Se", "Se", "Se", "Se", "Se", "Zr", "Zr", "Se", "Se", "Se", "Se", "Se", "Se", "Cu", "Cu", "Cu", "Cu", "Cu", "Cu", "Cu", "Cu", "Cu", "Cu", "Cu", "Cu", "Cu", "Cu", "Cu", "Cu", "Cu", "Cu", "Cu", "Cu", "Cu", "Cu", "Cu", "Cu", "Cu", "Cu", "Cu", "Cu", "Cu", "Cu", "Cu", "Cu", "Cu", "Cu", "Cu", "Cu", "Cu", "Cu", "Cu", "Cu", "Cu", "Cu", "Cu", "Cu", "Cu", "Cu", "Cu", "Cu", "Cu", "Cu", "Cu", "Cu", "Cu", "Cu", "Cu", "Cu", "Cu", "Cu", "Cu", "Cu"], "positions_A": [[-7.726, 4.898, 22.902], [-5.842, 7.645, 19.895], [-7.739, 6.305, 18.261], [-5.847, 6.066, 24.539], [-7.699, 9.022, 18.365], [-5.847, 9.155, 24.511], [-7.728, 7.627, 21.857], [-5.849, 10.362, 20.925], [-3.963, 4.896, 22.908], [-2.085, 7.604, 19.893], [-3.974, 6.24, 18.364], [-2.08, 6.072, 24.525], [-3.954, 9.002, 18.371], [-2.078, 9.16, 24.517], [-3.962, 7.622, 21.867], [-2.079, 10.337, 20.923], [-0.199, 4.897, 22.899], [1.679, 7.632, 19.882], [-0.218, 6.234, 18.363], [1.678, 6.071, 24.529], [-0.189, 8.951, 18.262], [1.677, 9.158, 24.51], [-0.198, 7.624, 21.854], [1.68, 10.354, 20.904], [-2.299, 4.32, 16.053], [-1.075, 2.199, 16.151], [-0.036, 0.006, 16.062], [-4.559, 3.248, 16.067], [-3.338, 1.107, 16.068], [-7.86, 4.354, 16.061], [-6.824, 2.159, 16.152], [-5.595, 0.038, 16.055], [-10.122, 3.307, 16.096], [-9.058, 1.051, 16.095], [-1.692, 0.545, 14.279], [-0.564, 3.814, 14.279], [-10.719, 1.634, 14.279], [-3.949, 4.903, 14.279], [-2.821, 2.724, 14.279], [-7.334, 0.545, 14.279], [-6.206, 3.814, 14.279], [-5.077, 1.634, 14.279], [-9.591, 4.903, 14.279], [-8.462, 2.724, 14.279], [-1.128, 2.179, 12.445], [-11.283, 0.0, 12.445], [-10.155, 3.269, 12.445], [-3.385, 1.09, 12.445], [-2.257, 4.359, 12.445], [-6.77, 2.179, 12.445], [-5.642, 0.0, 12.445], [-4.513, 3.269, 12.445], [-9.027, 1.09, 12.445], [-7.898, 4.359, 12.445], [-0.564, 3.814, 10.614], [-10.719, 1.634, 10.614], [-9.591, 4.903, 10.614], [-2.821, 2.724, 10.614], [-1.692, 0.545, 10.614], [-6.206, 3.814, 10.614], [-5.077, 1.634, 10.614], [-3.949, 4.903, 10.614], [-8.462, 2.724, 10.614], [-7.334, 0.545, 10.614], [0.0, 0.0, 8.777], [-10.155, 3.269, 8.777], [-9.027, 1.09, 8.777], [-2.257, 4.359, 8.777], [-1.128, 2.179, 8.777], [-5.642, 0.0, 8.777], [-4.513, 3.269, 8.777], [-3.385, 1.09, 8.777], [-7.898, 4.359, 8.777], [-6.77, 2.179, 8.777], [-10.719, 1.634, 7.0], [-9.591, 4.903, 7.0], [-8.462, 2.724, 7.0], [-1.692, 0.545, 7.0], [-0.564, 3.814, 7.0], [-5.077, 1.634, 7.0], [-3.949, 4.903, 7.0], [-2.821, 2.724, 7.0], [-7.334, 0.545, 7.0], [-6.206, 3.814, 7.0]]}, "structure_after_dft": {"cell_A": [[0.0, 5.448, 0.0], [-11.283, 0.0, 0.0], [0.0, 0.0, 31.539]], "symbols": ["Zr", "Zr", "Se", "Se", "Se", "Se", "Se", "Se", "Zr", "Zr", "Se", "Se", "Se", "Se", "Se", "Se", "Zr", "Zr", "Se", "Se", "Se", "Se", "Se", "Se", "Cu", "Cu", "Cu", "Cu", "Cu", "Cu", "Cu", "Cu", "Cu", "Cu", "Cu", "Cu", "Cu", "Cu", "Cu", "Cu", "Cu", "Cu", "Cu", "Cu", "Cu", "Cu", "Cu", "Cu", "Cu", "Cu", "Cu", "Cu", "Cu", "Cu", "Cu", "Cu", "Cu", "Cu", "Cu", "Cu", "Cu", "Cu", "Cu", "Cu", "Cu", "Cu", "Cu", "Cu", "Cu", "Cu", "Cu", "Cu", "Cu", "Cu", "Cu", "Cu", "Cu", "Cu", "Cu", "Cu", "Cu", "Cu", "Cu", "Cu"], "positions_A": [[-7.727, 4.9, 22.867], [-5.84, 7.644, 19.88], [-7.73, 6.3, 18.292], [-5.847, 6.071, 24.503], [-7.719, 9.032, 18.376], [-5.847, 9.16, 24.482], [-7.728, 7.625, 21.862], [-5.846, 10.36, 20.903], [-3.963, 4.897, 22.874], [-2.089, 7.595, 19.879], [-3.967, 6.24, 18.382], [-2.081, 6.077, 24.489], [-3.963, 8.998, 18.386], [-2.08, 9.166, 24.496], [-3.963, 7.62, 21.873], [-2.082, 10.33, 20.903], [-0.201, 4.895, 22.867], [1.678, 7.621, 19.87], [-0.208, 6.21, 18.376], [1.676, 6.075, 24.492], [-0.198, 8.942, 18.289], [1.68, 9.163, 24.486], [-0.2, 7.616, 21.861], [1.677, 10.345, 20.889], [-2.27, 4.342, 16.045], [-1.112, 2.189, 16.146], [-0.011, 0.019, 16.056], [-4.526, 3.269, 16.064], [-3.371, 1.088, 16.066], [-7.887, 4.339, 16.056], [-6.786, 2.169, 16.146], [-5.628, 0.016, 16.046], [-10.147, 3.293, 16.092], [-9.035, 1.064, 16.091], [-1.692, 0.545, 14.279], [-0.564, 3.814, 14.279], [-10.719, 1.634, 14.279], [-3.949, 4.903, 14.279], [-2.821, 2.724, 14.279], [-7.334, 0.545, 14.279], [-6.206, 3.814, 14.279], [-5.077, 1.634, 14.279], [-9.591, 4.903, 14.279], [-8.462, 2.724, 14.279], [-1.128, 2.179, 12.444], [-11.283, 0.0, 12.444], [-10.155, 3.269, 12.444], [-3.385, 1.09, 12.444], [-2.257, 4.359, 12.444], [-6.77, 2.179, 12.444], [-5.642, 0.0, 12.444], [-4.513, 3.269, 12.444], [-9.027, 1.09, 12.444], [-7.898, 4.359, 12.444], [-0.564, 3.814, 10.619], [-10.719, 1.634, 10.619], [-9.591, 4.903, 10.619], [-2.821, 2.724, 10.619], [-1.692, 0.545, 10.619], [-6.206, 3.814, 10.619], [-5.077, 1.634, 10.619], [-3.949, 4.903, 10.619], [-8.462, 2.724, 10.619], [-7.334, 0.545, 10.619], [0.0, 0.0, 8.79], [-10.155, 3.269, 8.79], [-9.027, 1.09, 8.79], [-2.257, 4.359, 8.79], [-1.128, 2.179, 8.79], [-5.642, 0.0, 8.79], [-4.513, 3.269, 8.79], [-3.385, 1.09, 8.79], [-7.898, 4.359, 8.79], [-6.77, 2.179, 8.79], [-10.719, 1.634, 7.014], [-9.591, 4.903, 7.014], [-8.462, 2.724, 7.014], [-1.692, 0.545, 7.014], [-0.564, 3.814, 7.014], [-5.077, 1.634, 7.014], [-3.949, 4.903, 7.014], [-2.821, 2.724, 7.014], [-7.334, 0.545, 7.014], [-6.206, 3.814, 7.014]]}}], "notes_on_the_results": {"notes": ["in the slab's own method the sheet's conduction edge lies at −0.08 eV from the Fermi level, so with 0.1 eV of smearing electrons enter that band and hold the Fermi level there; the electron barrier uses HSE06's edge with its spin–orbit shift, which lies at +0.26 eV from that one", "a bond in the sheet has changed by over 10%, so the barriers only say where the free sheet's edges would lie"]}, "run_times": ["starting structure from the learned potential PET-MAD, 2 runs (74 to 84 atoms): 86 to 91 s each on 16 vCPUs (AMD EPYC).", "r²SCAN+rVV10 relaxation in our DFT code, 2 runs (74 to 84 atoms): 572 to 613 s each on 16 vCPUs (AMD EPYC).", "r²SCAN+rVV10 single point in our DFT code, 2 runs (74 to 84 atoms): 130 to 252 s each on 60 vCPUs (AMD EPYC, Intel Xeon).", "r²SCAN+rVV10 single points on the whole and its two parts in our DFT code, 2 runs (74 to 84 atoms): 210 to 274 s each on 16 vCPUs (AMD EPYC)."]}